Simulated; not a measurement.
{"formula": "KEuO2", "space_group": "P6_3/mmc", "property": "electric field gradients and quadrupole couplings", "method": {"name": "r²SCAN", "program": "dft", "known_error": "In our tests on 74 crystals, none a known magnet or with a U, 83 quadrupole couplings lay typically 10% from the measured ones, but small ones can be far off, and in four salts with nearly degenerate d orbitals Fe's Mössbauer splittings were mostly 1.6 to 3 times too large."}, "notes": ["The gradients are for atoms at rest. Vzz is the tensor's principal value of largest size. A coupling is the size of eQVzz/h, for the isotope's tabulated quadrupole moment Q (Stone, IAEA, INDC(NDS)-0833, 2021).", "Spin–orbit coupling is left out, which can move the gradients at and beside Eu. In our tests it moved some heavy elements' by next to nothing, and Bi's in Bi₂Se₃ by over half.", "The gradients are those of the magnetic state, whose order, uneven filling of the orbitals or slight distortion can give a site a gradient or an asymmetry that the structure's symmetry forbids. Where it makes a site's atoms differ, the largest is given. An NQR line leaves out the hyperfine field of that order, which would split it.", "The remaining notes are on the crystal's structure and ground state.", "r²SCAN puts Eu's filled 4f levels too high, which narrows the gap of a compound of divalent Eu or closes it, and its volume can be 5% too small. It also binds trivalent Eu too weakly, by about 0.6 eV for each Eu atom beyond its usual error, in our test against measurement.", "Beside the open 4f shell of trivalent Ce, Eu or Yb, the gap in r²SCAN usually opens at the 4f levels, and was 4 to 8 times too narrow in our tests on five oxides.", "r²SCAN can choose the wrong magnetic order, or give one to a crystal that really has none."], "caution": "The crystal's structure or ground state is in some doubt; see the notes after the results.", "structure": {"cell": {"a": 3.549, "c": 12.37}, "sites": [["K", "2c", "1/3", "2/3", 0.25], ["Eu", "2a", 0, 0, 0], ["O", "4f", "1/3", "2/3", 0.5939]], "relaxed_in": "r²SCAN", "starting_structure": "a guess, made by putting other elements into another crystal's structure, and relaxing or resizing it with learned potentials"}, "values": {"sites": {"K": {"Vzz_1e21_V_per_m2": -3.56, "asymmetry": 0.0, "Vzz_axis": "along c", "isotope": "39K", "quadrupole_coupling_size_MHz": 5.2, "highest_NQR_line_MHz": 2.6}, "Eu": {"Vzz_1e21_V_per_m2": null}, "O": {"Vzz_1e21_V_per_m2": 1.5, "asymmetry": 0.0, "isotope": "17O", "quadrupole_coupling_size_MHz": 0.931, "highest_NQR_line_MHz": 0.279}}}, "ground_state": {"method": "r²SCAN", "program": "dft", "energy_above_hull_meV_per_atom": 5, "magnetic_order": "ferromagnetic", "kind_of_order_is_decided_in_this_method": false}, "notes_on_the_results": {"notes": ["In 10²¹ V/m², Vzz comes out as +16.6 (asymmetry 0.00) at Eu. That isn't given as a value, since the f shell isn't half full, and this calculation can't be relied on for which of its orbitals are filled.", "The remaining notes are on the crystal's structure and ground state.", "The crystal lies 5 meV per atom above another structure of this formula, one from the Materials Project in space group R-3m.", "Its Eu has a moment of about 6 μB, which marks it as trivalent, or nearly so. The real trivalent ion has no moment in its ground state, since its orbital moment, which is left out here, cancels its spin. r²SCAN also puts its one empty majority-spin 4f level at or just above the Fermi level, which closes any real gap or makes it far too narrow.", "The magnetic order is undecided, since the lowest states are too close to rank with confidence."]}, "run_times": {"this_property": ["r²SCAN single point with electric field gradients (8 atoms, 484 k-points, spin-polarised): 76 s on 4 vCPUs (Intel Xeon)."]}}